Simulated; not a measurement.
{"material": "amorphous Al₈₂Ta₁₈ oxide", "family": "amorphous high-κ oxides", "design": {"base": "Al", "second": "Ta", "second_percent": 18, "third": null, "third_percent": 0, "fourth": null, "fourth_percent": 0, "nitrogen": 0}, "nominal_atomic_percent": {"Al": 30.6, "O": 62.69, "Ta": 6.72}, "method": "One cell of this glass, which learned potentials quenched from the melt and DFT then relaxed. One cell's values scatter about the glass's. Springs kept the hot anions from pairing. So fast a quench leaves more disorder than a real glass has, and the composition may really crystallise or unmix. VASP then calculated the cells in r²SCAN+rVV10 at one k-point, without spin. A cell counts as relaxed if no force is over 0.15 eV/Å. A learned potential proposes how the ions follow a strain or a field, and directions in which it slides are pinned. That can leave one cell's modulus a fifth too high. The moduli are Voigt's averages, an upper bound. Neighbours are counted within 1.32 times the cation's usual distance to its three nearest anions, and their means are over the cations. The mean bond length averages each kind of bond's median. The formation energy is from the elements' crystals and molecules, whose runs had their own cutoff and k-meshes, with no correction. The electrons' responses are plain r²SCAN's. The spectrum is of independent electrons on a finer mesh, with the empty bands raised by HSE06's shift. Tauc's line is fitted where α is 30,000 to 200,000 per cm, and no gap is given where it ends well below the cells' lowest transitions. The index is at 633 nm, from ε∞ in a finite field, with that spectrum's dispersion.", "check_against_measurements": {"summary": "Against measurements on dense films and bulk glasses of oxides and oxynitrides, this method's mean error, and its root-mean-square error in a change, were: density 1% low and 5% (45 cases); Young's modulus 18% low and 21% (29 cases); index 1% high and 3% (34 cases); dielectric constant κ 3% low and 37% (76 cases); Tauc gap 13% low and 23% (31 cases, and 1 with no value). Over amorphous materials of all sorts, they were 1% high and 2% for 50 bond lengths, and 1% high and 13% for 53 coordination numbers. No formation energy or thermal conductivity was compared.", "properties": {"density": {"bar": "met", "least_change_taken_as_resolved": "12%"}, "Young's modulus": {"bar": "missed, with an error in a change of 21% (23% among films), against a bar of 11% and 64% for predicting no change", "least_change_taken_as_resolved": "26%"}, "refractive index": {"bar": "missed, with an error in a change of 4.1% among films, against a bar of 3.5% and 19% for predicting no change", "least_change_taken_as_resolved": "7%"}, "dielectric constant κ": {"bar": "missed, with an error in a change of 37% (45% among films), against a bar of 15% and 90% for predicting no change", "least_change_taken_as_resolved": "57%"}, "Tauc gap": {"bar": "missed, with an error in a change of 23%, against a bar of 9% and 39% for predicting no change", "least_change_taken_as_resolved": "26%"}, "mean bond length": {"bar": "missed, with an error in a change of 2.7% among films, against a bar of 2% and 22% for predicting no change", "least_change_taken_as_resolved": "4%"}, "mean coordination number": {"bar": "missed, with an error in a change of 13% (15% among films), against a bar of 10% and 69% for predicting no change", "least_change_taken_as_resolved": "17%"}}}, "atoms_in_the_cell": {"Al": 31, "O": 64, "Ta": 7}, "density_g_per_cm3": 4.403, "youngs_modulus_gpa": 152.382, "mean_coordination": 4.737, "mean_bond_length_angstrom": 1.845, "formation_energy_ev_per_atom": -3.16, "static_dielectric_constant": 9.093, "refractive_index": 1.771, "tauc_gap_ev": 5.301, "bulk_modulus_gpa": 112.238, "shear_modulus_gpa": 59.818, "electronic_dielectric_constant": 3.067, "hse06_gap_between_levels_at_gamma_ev": 5.383, "failures": [], "structure_from_the_learned_potential": {"cubic_cell_side_angstrom": 10.577, "positions_angstrom": {"Al": [[3.467, 7.028, 4.471], [8.685, 0.961, 1.278], [5.587, 6.811, 6.906], [0.796, 4.688, 4.684], [10.434, 6.489, 7.461], [1.081, 1.614, 4.385], [1.381, 10.167, 9.848], [1.478, 3.766, 7.279], [4.845, 6.997, 9.801], [5.987, 2.076, 4.985], [4.447, 3.66, 0.311], [5.998, 7.84, 3.856], [0.378, 3.14, 1.939], [4.802, 10.1, 3.276], [1.004, 5.311, 10.234], [2.927, 1.118, 1.481], [1.656, 2.766, 9.64], [9.867, 7.733, 10.091], [5.69, 8.868, 0.705], [5.853, 1.117, 10.242], [1.344, 6.29, 2.664], [7.692, 6.327, 0.77], [7.175, 9.018, 8.663], [3.569, 3.267, 5.604], [8.763, 2.569, 4.078], [2.346, 8.269, 0.871], [5.964, 1.991, 2.225], [3.708, 5.136, 8.365], [8.549, 5.144, 5.76], [8.093, 8.278, 6.03], [8.797, 0.336, 5.85]], "O": [[9.958, 1.395, 4.735], [1.563, 1.95, 2.619], [8.655, 10.017, 2.09], [7.691, 7.592, 3.43], [4.039, 8.237, 0.241], [1.694, 6.381, 0.878], [7.044, 5.152, 4.913], [2.28, 9.88, 8.359], [2.092, 8.108, 5.306], [2.089, 4.516, 9.023], [4.966, 6.354, 3.55], [7.63, 1.679, 5.517], [2.262, 5.738, 4.168], [7.097, 1.602, 0.949], [7.071, 2.912, 3.446], [5.878, 9.076, 2.393], [9.061, 6.792, 6.337], [8.936, 9.347, 4.898], [5.629, 2.955, 9.759], [4.411, 8.709, 4.294], [8.659, 8.222, 9.008], [7.875, 2.364, 8.703], [1.742, 3.115, 5.227], [10.523, 7.136, 3.337], [0.112, 3.131, 8.28], [8.123, 4.54, 7.326], [6.436, 9.93, 10.066], [4.503, 1.779, 6.138], [7.284, 5.299, 2.097], [0.602, 5.16, 6.498], [5.536, 5.181, 7.79], [4.735, 0.77, 8.838], [9.151, 0.547, 10.231], [0.556, 3.708, 0.29], [4.39, 5.247, 10.105], [0.907, 7.857, 7.509], [10.415, 6.191, 9.254], [3.198, 0.056, 2.97], [2.432, 7.927, 2.665], [6.289, 7.255, 0.324], [0.791, 8.606, 10.407], [9.802, 0.519, 7.307], [7.622, 9.666, 7.044], [5.098, 3.581, 1.94], [3.185, 4.357, 6.872], [1.958, 0.362, 5.27], [5.64, 0.953, 3.689], [5.862, 7.753, 8.391], [2.395, 2.172, 7.913], [4.762, 0.991, 1.188], [0.406, 9.749, 3.24], [4.918, 3.567, 4.585], [3.997, 9.556, 6.721], [9.424, 2.295, 2.281], [6.504, 7.615, 5.644], [9.551, 4.087, 4.763], [9.089, 7.366, 1.062], [3.37, 6.924, 8.584], [7.724, 5.131, 10.022], [3.977, 6.867, 6.201], [2.389, 10.205, 0.682], [0.823, 1.218, 9.762], [0.622, 4.592, 2.858], [2.983, 2.61, 0.291]], "Ta": [[7.007, 4.096, 8.727], [2.01, 9.49, 3.995], [6.098, 4.759, 3.37], [3.567, 0.667, 7.499], [9.62, 1.597, 8.746], [2.714, 8.188, 7.222], [9.251, 8.505, 3.022]]}}, "structure_relaxed_by_dft": {"cubic_cell_side_angstrom": 10.565, "positions_angstrom": {"Al": [[3.458, 7.019, 4.467], [8.684, 0.957, 1.271], [5.582, 6.801, 6.899], [0.791, 4.684, 4.674], [10.418, 6.488, 7.446], [1.075, 1.6, 4.378], [1.369, 10.155, 9.842], [1.477, 3.762, 7.264], [4.846, 6.983, 9.79], [5.98, 2.079, 4.988], [4.433, 3.657, 0.314], [5.988, 7.837, 3.859], [0.376, 3.14, 1.928], [4.799, 10.096, 3.266], [0.998, 5.305, 10.218], [2.92, 1.122, 1.48], [1.652, 2.764, 9.621], [9.854, 7.729, 10.064], [5.688, 8.859, 0.704], [5.86, 1.118, 10.229], [1.349, 6.278, 2.654], [7.691, 6.313, 0.773], [7.163, 9.017, 8.648], [3.555, 3.259, 5.591], [8.754, 2.564, 4.08], [2.347, 8.258, 0.863], [5.96, 1.992, 2.225], [3.699, 5.125, 8.354], [8.534, 5.135, 5.76], [8.081, 8.276, 6.031], [8.784, 0.339, 5.851]], "O": [[9.943, 1.388, 4.736], [1.558, 1.952, 2.613], [8.637, 10.005, 2.09], [7.681, 7.583, 3.436], [4.041, 8.228, 0.239], [1.694, 6.37, 0.872], [7.018, 5.143, 4.934], [2.278, 9.875, 8.353], [2.091, 8.095, 5.303], [2.081, 4.511, 9.01], [4.958, 6.35, 3.55], [7.624, 1.686, 5.518], [2.254, 5.733, 4.161], [7.098, 1.604, 0.95], [7.066, 2.911, 3.447], [5.873, 9.059, 2.394], [9.044, 6.786, 6.324], [8.93, 9.338, 4.899], [5.615, 2.949, 9.753], [4.388, 8.703, 4.279], [8.646, 8.208, 8.975], [7.853, 2.341, 8.706], [1.73, 3.108, 5.219], [10.522, 7.137, 3.328], [0.11, 3.119, 8.25], [8.126, 4.527, 7.33], [6.438, 9.921, 10.055], [4.499, 1.781, 6.134], [7.291, 5.3, 2.107], [0.604, 5.162, 6.485], [5.528, 5.176, 7.787], [4.745, 0.764, 8.832], [9.148, 0.521, 10.217], [0.544, 3.703, 0.277], [4.382, 5.241, 10.098], [0.904, 7.856, 7.507], [10.404, 6.186, 9.235], [3.197, 0.075, 2.973], [2.432, 7.915, 2.657], [6.288, 7.242, 0.327], [0.788, 8.592, 10.393], [9.807, 0.498, 7.295], [7.601, 9.675, 7.032], [5.094, 3.579, 1.938], [3.183, 4.35, 6.859], [1.959, 0.357, 5.27], [5.638, 0.956, 3.688], [5.857, 7.747, 8.381], [2.396, 2.172, 7.91], [4.759, 0.991, 1.186], [0.408, 9.751, 3.228], [4.9, 3.556, 4.568], [4.001, 9.545, 6.703], [9.416, 2.287, 2.281], [6.488, 7.624, 5.643], [9.536, 4.084, 4.758], [9.09, 7.352, 1.052], [3.371, 6.914, 8.575], [7.731, 5.111, 10.026], [3.974, 6.857, 6.194], [2.382, 10.191, 0.684], [0.819, 1.221, 9.758], [0.615, 4.59, 2.849], [2.975, 2.604, 0.289]], "Ta": [[6.997, 4.087, 8.725], [2.017, 9.471, 3.982], [6.091, 4.755, 3.37], [3.566, 0.665, 7.496], [9.613, 1.585, 8.73], [2.715, 8.178, 7.214], [9.241, 8.497, 3.021]]}}, "run_times": ["melt and quench on the learned potential PET-MAD-S 1.6, 4 runs (96 to 102 atoms): 2,570 to 3,603 s each on 4 vCPUs (Intel Xeon).", "r²SCAN+rVV10 relaxation in VASP, 6 runs (96 to 102 atoms): 305 to 566 s each on 16 vCPUs (AMD EPYC).", "r²SCAN response to a field in VASP, 4 runs (96 to 102 atoms): 437 to 1,234 s each on 16 vCPUs (AMD EPYC, Intel Xeon).", "r²SCAN+rVV10 force constants in VASP, 4 runs (96 to 102 atoms): 396 to 588 s each on 16 vCPUs (AMD EPYC, Intel Xeon).", "r²SCAN+rVV10 elastic constants in VASP, 6 runs (96 to 102 atoms): 636 to 931 s each on 16 vCPUs (AMD EPYC).", "HSE06 levels in VASP, 4 runs (96 to 102 atoms): 67 to 127 s each on 16 vCPUs (AMD EPYC, Intel Xeon).", "r²SCAN optical spectrum in VASP, 4 runs (96 to 102 atoms): 301 to 1,013 s each on 16 vCPUs (AMD EPYC, Intel Xeon).", "melt and quench on the learned potential PET-MAD-S 1.6 (with VASP's single points, to correct its pressure), 2 runs (102 atoms): 5,012 to 6,677 s each on 4 vCPUs (AMD EPYC)."]}